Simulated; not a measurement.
{"formula": "C7H18Br2N4OPdS", "space_group": "P-1", "property": "Bader charges", "method": {"name": "r²SCAN+rVV10, with Bader's analysis of the density", "program": "our DFT code", "known_error": "In our tests on over 100 crystals, our DFT code's and VASP's mean charges of an element differed by 0.01 e in the median, and by about 0.3 e at most, in perchlorates, where our DFT code's match a calculation with all the electrons."}, "notes": ["Sites are numbered by element in the order of the structure's list, and are given only where an element's atoms differ by 0.05 e or more.", "A Bader charge is not an oxidation state: in a salt it's usually smaller, and in an alloy it also counts how the atoms share the space.", "Our own script averages the atoms' charges, and gives any maximum of the density on a bond between two like atoms of a non-metal or metalloid to those atoms.", "The remaining notes are on the crystal's structure and ground state.", "In a crystal of molecules, the gap in r²SCAN+rVV10 was typically 35 to 45% narrower than by G₀W₀ in our tests."], "values": {"mean_charges_e": {"N": -1.12, "H": 0.14, "Pd": 0.45, "C": 0.39, "O": -1.35, "S": 1.29, "Br": -0.58}, "charges_of_unlike_sites_e": {"N1": -0.94, "N2": -1.3, "N3": -0.92, "N4": -1.31, "H1": 0.05, "H2": 0.47, "H3": 0.55, "H4": 0.09, "H5": 0.06, "H6": 0.07, "H7": 0.07, "H8": 0.1, "H9": 0.06, "H10": 0.04, "H11": 0.47, "H12": 0.08, "H13": 0.07, "H14": 0.08, "H15": 0.06, "H16": 0.07, "H17": 0.06, "H18": 0.1, "C1": 1.12, "C2": 1.13, "C3": 0.3, "C4": -0.23, "C5": 0.31, "C6": 0.3, "C7": -0.22}, "mean_basin_volumes_Å3": {"N": 12.3, "H": 5.5, "Pd": 20.0, "C": 9.1, "O": 17.0, "S": 16.5, "Br": 36.2}}, "structure": {"cell": {"a": 7.435, "b": 8.897, "c": 10.456, "alpha": 81.99, "beta": 88.1, "gamma": 81.28}, "sites": [["N", "2i", 0.0403, 0.2329, 0.4091], ["N", "2i", 0.1182, 0.39, 0.6943], ["N", "2i", 0.1326, 0.3069, 0.4901], ["N", "2i", 0.2062, 0.8841, 0.6168], ["H", "2i", 0.0181, 0.962, 0.7566], ["H", "2i", 0.0388, 0.3909, 0.7754], ["H", "2i", 0.0729, 0.257, 0.3114], ["H", "2i", 0.1354, 0.1353, 0.9641], ["H", "2i", 0.1719, 0.7958, 0.8134], ["H", "2i", 0.2493, 0.9777, 0.7816], ["H", "2i", 0.2497, 0.5413, 0.7725], ["H", "2i", 0.3019, 0.0735, 0.0888], ["H", "2i", 0.2798, 0.4525, 0.3654], ["H", "2i", 0.2842, 0.5482, 0.6036], ["H", "2i", 0.3137, 0.9301, 0.5741], ["H", "2i", 0.3699, 0.1525, 0.9296], ["H", "2i", 0.3664, 0.2513, 0.3848], ["H", "2i", 0.3948, 0.3577, 0.5096], ["H", "2i", 0.4008, 0.3925, 0.7111], ["H", "2i", 0.4379, 0.4471, 0.1559], ["H", "2i", 0.4677, 0.2398, 0.1872], ["H", "2i", 0.4566, 0.6659, 0.9631], ["Pd", "2i", 0.1639, 0.7862, 0.3621], ["C", "2i", 0.055, 0.3184, 0.6063], ["C", "2i", 0.109, 0.8201, 0.5417], ["C", "2i", 0.1589, 0.9052, 0.75], ["C", "2i", 0.262, 0.1559, 0.0034], ["C", "2i", 0.2737, 0.4721, 0.6939], ["C", "2i", 0.3039, 0.3469, 0.4338], ["C", "2i", 0.4419, 0.3409, 0.1145], ["O", "2i", 0.0883, 0.3457, 0.1586], ["S", "2i", 0.2225, 0.3466, 0.0466], ["Br", "2i", 0.2086, 0.7355, 0.132], ["Br", "2i", 0.4317, 0.9295, 0.3376]], "relaxed_in": "r²SCAN+rVV10", "starting_structure": "a measured one from the Crystallography Open Database"}, "ground_state": {"method": "r²SCAN+rVV10", "program": "our DFT code", "energy_above_hull_meV_per_atom": 240, "magnetic_order": "none"}, "run_times": {"this_property": ["Our DFT code, r²SCAN+rVV10 single point with Bader charges (68 atoms, 60 k-points): 26 s on 16 vCPUs (AMD EPYC)."]}}